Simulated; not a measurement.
{"formula": "In2SeS", "space_group": "P3m1", "property": "infrared spectrum", "method": {"name": "r²SCAN+rVV10, from the harmonic vibrations at Γ and the Born charges, with the response to a field in r²SCAN", "program": "dft", "known_error": "In our tests of r²SCAN on 200 measured infrared and Raman lines of 41 crystals, half of the frequencies were within 1.6% and nine in ten within 7%, soft ones worst, but no intensity was compared with a measurement."}, "notes": ["By symmetry, the optical modes are 3A1 + 3E, seen in both Raman and infrared spectra.", "Only a few kinds of bond are examined in naming a mode's motion, so it may also stretch others.", "The lines are at their harmonic, transverse frequencies. Stability away from Γ wasn't calculated. Intensities are areas, averaged over directions and for a mole of the formula as it's written. A relative one has the largest as 100. Brackets give the direction of the field that is absorbed. Only the main shares of the kinetic energy are given."], "caution": "Some of these results are doubtful; see the notes after them.", "structure": {"cell": {"a": 4.01, "c": 9.244}, "sites": [["In", "1a", 0, 0, 0], ["In", "1b", "1/3", "2/3", 0.4262], ["Se", "1a", 0, 0, 0.5609], ["S", "1b", "1/3", "2/3", 0.1664]], "relaxed_in": "r²SCAN+rVV10", "starting_structure": "a calculated one from the Alexandria database"}, "values": {"infrared_active_lines": 6, "strongest_line_cm-1": 143, "its_intensity_km_per_mol": 306, "total_intensity_km_per_mol": 640, "highest_polar_longitudinal_frequency_cm-1": 367, "lines": [{"frequency_cm-1": 22, "symmetry": "E (⊥ c)", "relative_intensity": 0, "raman_active": true, "kinetic_energy": "In 75%, Se 16%"}, {"frequency_cm-1": 115, "symmetry": "A1 (∥ c)", "relative_intensity": 2, "raman_active": true, "kinetic_energy": "In 69%, Se 31%"}, {"frequency_cm-1": 143, "symmetry": "E (⊥ c)", "relative_intensity": 100, "raman_active": true, "kinetic_energy": "S 79%, In 20%", "motion": "stretches In–S"}, {"frequency_cm-1": 176, "symmetry": "E (⊥ c)", "relative_intensity": 61, "raman_active": true, "kinetic_energy": "Se 60%, In 38%"}, {"frequency_cm-1": 199, "symmetry": "A1 (∥ c)", "relative_intensity": 0, "raman_active": true, "kinetic_energy": "In 46%, Se 45%"}, {"frequency_cm-1": 354, "symmetry": "A1 (∥ c)", "relative_intensity": 45, "raman_active": true, "kinetic_energy": "S 82%, In 18%", "motion": "stretches In–S"}]}, "ground_state": {"method": "r²SCAN+rVV10", "program": "dft", "energy_above_hull_meV_per_atom": 159, "magnetic_order": "none"}, "notes_on_the_results": {"notes": ["The Born charges, as means over directions and each element's atoms, are 1.83 for In, −1.85 for Se and −1.82 for S. A line's dipole needn't follow from the mean Born charges, since their principal values run from 0.98 to 2.63 for In and from −2.38 to −0.78 for Se.", "In this method a strain lowers the structure's energy, so it is mechanically unstable, and these values are for it undistorted.", "The remaining notes are on the crystal's structure and ground state.", "At its size, the gap in r²SCAN+rVV10 is typically 20 to 40% too narrow, by our tests, and can be under half the real one."]}, "run_times": {"this_property": ["r²SCAN+rVV10 finite-difference Γ-point phonons with their ground state (4 atoms, 144 k-points): 18 s on 16 vCPUs (AMD EPYC).", "r²SCAN DFPT permittivity and Born charges with their ground state (4 atoms, 144 k-points, further k-points of its own for the field's response): 23 s on 4 vCPUs (Intel Xeon 6975P-C).", "Together these used 6.3 vCPU-minutes."]}}